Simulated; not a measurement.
{"formula": "TiTa3C4", "space_group": "Pm-3m", "property": "orbital make-up of the electronic states", "method": {"name": "r²SCAN, with Löwdin's projections of the states", "program": "our DFT code", "known_error": "In our tests on 61 crystals, our DFT code and VASP agreed within 0.05 eV on a centre and 1 point on a share nine times in ten, but another choice of orbitals often changes a share by 10 to 60% of itself, and typically moves a centre by 0.1 eV, or by 0.3 for an early metal's d and 0.7 for a metal's p."}, "notes": ["Our DFT code projects the states on free atoms' orbitals, made orthogonal by Löwdin's method, and our own script averages over energy, so counts and shares are approximate.", "A shell's centre is the mean energy of the middle 80% of its filled states, over all its element's atoms, and its marks are the means around their 10% and 90% points. Its count includes its share of the bonds, so a formally empty shell has one too.", "Energies are from the Fermi level, and states are counted down to −17 eV. A shell may have gaps between its marks, so its centre is a mean and needn't be a level. Weight in a distant band can pull a mark far out, and the centre too.", "Densities of states are of both spins, and are converged to about 5%, except beside narrow peaks and in dips. Those at the Fermi level are averaged over about 0.1 eV, so beside a steep edge they take in its tail.", "The rest of the states lies in shells that aren't named, such as most elements' outer s, or in no orbital, as between the atoms. Most metals' empty p shells aren't projected on, so their neighbours' counts and shares take in part of that weight.", "These states are calculated without spin–orbit coupling, which would split Ta 5d."], "values": {"filled_shells": {"Ti 3d": {"electrons_per_atom": 2.7, "centre_eV": -3.8, "lower_mark_eV": null, "upper_mark_eV": -0.7}, "Ta 5d": {"electrons_per_atom": 3.7, "centre_eV": null, "lower_mark_eV": null, "upper_mark_eV": -1.5}, "C 2p": {"electrons_per_atom": 3.4, "centre_eV": -4.65, "lower_mark_eV": -6.8, "upper_mark_eV": -2.1}}, "states_at_the_fermi_level_per_eV_per_atom": 0.29, "mean_states_per_eV_per_atom_in_ranges_from_the_fermi_level": {"−1.5 to 0 eV": 0.23, "−0.3 to 0 eV": 0.28, "0 to 0.3 eV": 0.32, "0 to 1.5 eV": 0.42}, "shares_at_the_fermi_level_percent": {"Ta 5d": 50, "C 2p": 23, "Ti 3d": 23, "the rest": 4}, "states_at_the_fermi_level_per_eV_per_atom_of_its_element": {"Ti 3d": 0.53, "Ta 5d": 0.38, "C 2p": 0.13}}, "structure": {"cell": {"a": 4.433}, "sites": [["Ti", "1a", 0, 0, 0], ["Ta", "3c", 0, 0.5, 0.5], ["C", "1b", 0.5, 0.5, 0.5], ["C", "3d", 0.5, 0, 0]], "relaxed_in": "r²SCAN", "starting_structure": "a calculated one from the Alexandria database"}, "ground_state": {"method": "r²SCAN", "program": "our DFT code", "energy_above_hull_meV_per_atom": 1, "magnetic_order": "none"}, "notes_on_the_results": {"notes": ["Part of Ta 5d lies far down, among the s bands, which pull its lower mark down to −11.2 eV, and can pull its centre too, which comes out at −5.19 eV, so neither is given as a value.", "Part of Ti 3d lies far down, among the s bands, which pull its lower mark down to −8.9 eV, so that isn't given as a value.", "Within 1.5 eV of the Fermi level the density of states, per eV and atom and averaged over about 0.1 eV, is highest (0.66) at +1.45 eV. Within 1.5 eV of the Fermi level it is lowest (0.15) at the lower end of that range."]}, "run_times": {"this_property": ["Our DFT code, r²SCAN single point with density of states (8 atoms, 8×8×8 k-mesh, 15×15×15 k-mesh for the density of states): 11 s on 4 vCPUs (AMD EPYC)."]}}